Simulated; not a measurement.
{"formula": "BaCl2·H2O", "space_group": "Pnma", "property": "electronic permittivity and Born charges", "method": {"name": "HSE06 perturbation theory, with the ions held, on the structure from r²SCAN", "program": "dft", "known_error": "In our tests of HSE06 on 19 crystals without moments, the electronic permittivity was typically 2% from the measured one, and at worst 35% too low, but no tested crystal was molecular or hydrogen-bonded."}, "notes": ["The indices and the reflectance, at normal incidence, hold well below the gap and above the vibrations, and the polarisability is by Clausius and Mossotti's relation. A single permittivity is a mean over directions, and the single index and the reflectance follow from the mean electronic permittivity. The principal indices are listed lowest first, and the birefringence is their spread.", "Tensors have x along a and y in the plane of a and b, and a Born tensor is that of the atom at its site's listed position, with a row for each direction of the field. An element's sites are numbered in the structure's order.", "The structure's stability wasn't tested in HSE06.", "The remaining notes are on the crystal's structure and ground state.", "The gap in r²SCAN is typically 20 to 30% too narrow, by our tests."], "structure": {"cell": {"a": 11, "b": 4.515, "c": 9.124}, "sites": [["Ba", "4c", 0.1916, 0.25, 0.1013], ["O", "4c", 0.1535, 0.25, 0.5912], ["H", "4c", 0.0824, 0.25, 0.6551], ["H", "4c", 0.1185, 0.25, 0.494], ["Cl", "4c", 0.3783, 0.25, 0.8297], ["Cl", "4c", 0.3967, 0.25, 0.377]], "relaxed_in": "r²SCAN", "starting_structure": "a calculated one from the Materials Project"}, "values": {"electronic_permittivity": 2.73, "refractive_index": 1.65, "principal_refractive_indices": [1.649, 1.654, 1.655], "birefringence": 0.006, "reflectance_below_the_gap": 0.061, "electronic_polarisability_Å3_per_formula_unit": 9.9, "electronic_permittivity_tensor": [[2.74, 0, 0], [0, 2.74, 0], [0, 0, 2.72]], "born_charges_e": [{"site": "Ba", "mean": 2.58, "tensor": [[2.45, 0, 0.03], [0, 2.73, 0], [-0.01, 0, 2.55]]}, {"site": "O", "mean": -1.11, "tensor": [[-1.18, 0, 0.24], [0, -1.18, 0], [0.13, 0, -0.96]]}, {"site": "H1", "mean": 0.58, "tensor": [[0.93, 0, -0.2], [0, 0.37, 0], [-0.12, 0, 0.44]]}, {"site": "H2", "mean": 0.47, "tensor": [[0.33, 0, -0.06], [0, 0.59, 0], [-0.07, 0, 0.5]]}, {"site": "Cl1", "mean": -1.26, "tensor": [[-1.17, 0, 0.1], [0, -1.31, 0], [0.06, 0, -1.31]]}, {"site": "Cl2", "mean": -1.26, "tensor": [[-1.36, 0, -0.03], [0, -1.21, 0], [-0.04, 0, -1.22]]}]}, "ground_state": {"method": "r²SCAN", "program": "dft", "energy_above_hull_meV_per_atom": 1, "magnetic_order": "none"}, "run_times": {"this_property": ["HSE06 single point (24 atoms, 6 k-points): 13 s on 16 vCPUs (AMD EPYC).", "HSE06 DFPT permittivity and Born charges with their ground state (24 atoms, 6 k-points, further k-points of its own for the field's response): 52 s on 16 vCPUs (AMD EPYC).", "Together these used 17 vCPU-minutes."]}}